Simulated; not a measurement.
{"material": "Fm-3m Co₂MnSi(111) on Pm-3n W(111)", "family": "joints between two conductors", "design": {"substrate": "W Pm-3n", "film": "Co2MnSi", "fit": 1}, "method": "One abrupt interface between two stoichiometric slabs in vacuum, at 0 K, with the film strained to the substrate. Indices are on the axes of each space group's standard setting. Each crystal was relaxed beforehand in r²SCAN+rVV10 in VASP. The learned potential PET-MAD ranked its faces and endings, and with D3 chose the arrangement, and but for magnetic metals and some other magnets set the film's thinning and inner displacements and each slab's far face, which DFT holds as they are. r²SCAN+rVV10 in our DFT code (PAW, 480 eV, dipole correction) relaxed up to 6 Å on each side of the interface, and the same atoms of each slab alone, for up to three pairs of endings. The values are those of the pair with the highest work of separation less the cost of its two cuts, which is the potential's less what the bare slabs gain in DFT.", "check_against_measurements": {"summary": "The works were compared with published values for 30 pairs. The 6 pairs of solid elements, whose values rest on estimated surface energies, were 0.27 J/m² off (root mean square), but the 24 of a metal on a carbide, nitride or boride, mostly measured as liquid drops and then raised by 28% (the median by which the solid metals' calculated surface energies exceed their liquids' measured surface tensions), were 1.3 J/m² too high on average, and their differences hardly beat predicting none (1.15 against 1.26 J/m²). The work functions of 41 faces, nearly all of elements, were 0.31 eV off, and 0.11 eV too low on average. Works between other compounds, and the distance, are unchecked. About a fifth of the library was added after this comparison: most of its magnets, ordered alloys and semimetals, every crystal of over 24 atoms, and those with Pr, Nd or a noble gas.", "properties": {"work of separation": {"bar": "missed, with an error in a change of 1.18 J/m², against a bar of 0.45 and 1.44 for predicting no change", "least_change_taken_as_resolved": "1.45 J/m²"}, "contact potential": {"bar": "missed, with an error in a change of 0.41 eV, against a bar of 0.30 and 0.82 for predicting no change", "least_change_taken_as_resolved": "0.45 eV"}}}, "warnings": ["Nothing tests how far the two crystals would react in time, or whether this interface could be grown. Other faces, endings or oxygen contents can give very different values."], "substrate": {"formula": "W", "space_group": "Pm-3n", "lattice_lengths_A": [5.037, 5.037, 5.037], "face": "(111)", "cells_in_the_ending": 1, "outer_planes_before_relaxing": "W, W₃ at 0.7 Å, W at 1.5 Å, W₃ at 2.2 Å", "bare_work_function_eV": 4.36}, "film": {"formula": "Co2MnSi", "space_group": "Fm-3m", "lattice_lengths_A": [5.573, 5.573, 5.573], "face": "(111)", "cells_in_the_ending": 1, "outer_planes_before_relaxing": "Co, Mn at 0.8 Å, Co at 1.6 Å, Si at 2.4 Å", "on_the_relaxed_bare_face": "each element's outermost atom lies at a depth of 0.0 Å for Co, 0.7 Å for Mn and 2.3 Å for Si", "note": "The lattice lengths are the unstrained crystal's, and the bare levels the strained film's.", "bare_work_function_eV": 4.21}, "fit": "3 cells of Co₂MnSi(111) on 1 of W(111), with [11-2] along [10-1], in 43.9 Å² and 80 atoms; the film is strained by +4.4% and +4.4% in the plane and −4.8% along its normal", "values": {"work_of_separation_J_per_m2": 6.32, "shortest_distance_across_A": 2.42, "contact_potential_eV": -0.15}, "standard_errors": {}, "definitions": {"work_of_separation_J_per_m2": "The energy to part the interface into two relaxed slabs, with the film still strained.", "shortest_distance_across_A": "The shortest distance between an atom of the substrate and one of the film.", "contact_potential_eV": "The film's work function less the substrate's, on the bare faces that join."}, "search": ["the learned potential PET-MAD, with D3's dispersion, relaxed 96 placings of 6 pairs of endings, and has a work of separation of 6.73 J/m² for this one", "W ends, before relaxing and in one cell of its face, in W, W₃ at 0.7 Å, W at 1.5 Å, W₃ at 2.2 Å", "Co₂MnSi ends, before relaxing and in one cell of its face, in Co, Mn at 0.8 Å, Co at 1.6 Å, Si at 2.4 Å", "the potential has no spin, and was given Ni in place of Co", "in the search, ferromagnetic Co₂MnSi kept its bulk's structure throughout"], "other_endings": ["in the same DFT with W ending in W₃, W at 0.7 Å, W₃ at 1.5 Å, W at 2.2 Å and Co₂MnSi ending in Mn, Co at 0.8 Å, Si at 1.6 Å, Co at 2.4 Å, which ranks 0.62 J/m² behind: contact potential −0.36 eV and work of separation 5.71 J/m², with a bare work function of 4.49 eV for W, a bare work function of 4.14 eV for Co₂MnSi and Mn–W nearest across (its joined cell's furthest atom, of Co, moved 0.36 Å)", "in the same DFT with Co₂MnSi ending in Mn, Co at 0.8 Å, Si at 1.6 Å, Co at 2.4 Å, which ranks 0.71 J/m² behind: contact potential −0.22 eV and work of separation 5.61 J/m², with a bare work function of 4.14 eV for Co₂MnSi and Co–W nearest across (its joined cell's furthest atom, of Mn, moved 0.33 Å)"], "bonding": "shortest distance across 2.42 Å (Co–W, the film's atom first); contacts within 1.17 times their covalent radii and 0.7 Å of both atoms' shortest: Co–W 38.7 per nm² at 2.42–3.29 Å, Mn–W 13.7 per nm² at 2.49–2.87 Å", "structure": {"cell_A": [[7.123, 0.0, 0.0], [-3.562, 6.169, 0.0], [0.0, 0.0, 35.84]], "symbols": "W W W W W W W W W W W W W W W W W W W W W W W W W W W W W W W W Si Co Mn Co Si Co Mn Co Si Co Mn Co Si Co Mn Co Si Co Mn Co Si Co Mn Co Si Co Mn Co Si Co Mn Co Si Co Mn Co Si Co Mn Co Si Co Mn Co Si Co Mn Co", "substrate_atoms": 32, "positions_from_the_learned_potential_A": [[2.98, 4.6, 6.52], [1.67, 0.27, 6.53], [6.06, 1.3, 6.53], [3.56, 2.06, 7.02], [0.93, 5.58, 7.75], [-1.73, 4.17, 7.75], [0.82, 2.57, 7.75], [-3.56, 6.17, 8.58], [2.72, 0.52, 9.24], [5.31, 2.09, 9.24], [2.66, 3.55, 9.24], [0.0, 4.11, 9.94], [0.89, 1.54, 10.66], [1.78, 6.16, 10.66], [-2.67, 4.63, 10.66], [3.56, 2.06, 11.41], [-0.88, 2.57, 12.13], [1.78, 4.12, 12.13], [-0.89, 5.65, 12.13], [0.0, 0.0, 12.87], [4.44, 3.55, 13.6], [1.83, 2.07, 13.6], [4.41, 0.55, 13.6], [0.0, 4.11, 14.24], [2.69, 4.6, 15.01], [1.8, 0.03, 15.02], [6.2, 1.54, 15.01], [3.56, 2.06, 16.15], [0.75, 5.64, 16.4], [-1.69, 4.0, 16.4], [0.94, 2.7, 16.4], [3.56, 6.16, 17.01], [5.93, 2.05, 29.32], [3.56, 6.16, 28.55], [1.18, 2.05, 27.79], [5.93, 2.05, 27.02], [3.56, 6.16, 26.25], [1.18, 2.05, 25.49], [5.93, 2.05, 24.72], [3.56, 6.16, 23.96], [1.18, 2.05, 23.19], [5.93, 2.05, 22.43], [3.56, 6.16, 21.66], [1.18, 2.05, 20.89], [5.93, 2.05, 20.13], [3.56, 6.16, 19.36], [1.18, 2.05, 18.6], [5.93, 2.05, 17.83], [2.37, 4.11, 29.32], [3.56, 2.05, 28.55], [4.74, 4.11, 27.79], [2.37, 4.11, 27.02], [3.56, 2.05, 26.25], [4.74, 4.11, 25.49], [2.37, 4.11, 24.72], [3.56, 2.05, 23.96], [4.74, 4.11, 23.19], [2.37, 4.11, 22.43], [3.56, 2.05, 21.66], [4.74, 4.11, 20.89], [2.37, 4.11, 20.13], [3.56, 2.05, 19.36], [4.74, 4.11, 18.6], [2.37, 4.11, 17.83], [-1.19, 6.16, 29.32], [-0.0, 4.11, 28.55], [1.18, 6.16, 27.79], [-1.19, 6.16, 27.02], [-0.0, 4.11, 26.25], [1.18, 6.16, 25.49], [-1.19, 6.16, 24.72], [-0.0, 4.11, 23.96], [1.18, 6.16, 23.19], [-1.19, 6.16, 22.43], [-0.0, 4.11, 21.66], [1.18, 6.16, 20.89], [-1.19, 6.16, 20.13], [-0.0, 4.11, 19.36], [1.18, 6.16, 18.6], [-1.19, 6.16, 17.83]], "relaxed_positions_A": [[2.98, 4.6, 6.52], [1.67, 0.27, 6.53], [6.06, 1.3, 6.53], [3.56, 2.06, 7.02], [0.93, 5.58, 7.75], [-1.73, 4.17, 7.75], [0.82, 2.57, 7.75], [-3.56, 6.17, 8.58], [2.72, 0.52, 9.24], [5.31, 2.09, 9.24], [2.66, 3.55, 9.24], [0.0, 4.11, 9.94], [0.89, 1.54, 10.66], [1.78, 6.16, 10.66], [-2.67, 4.63, 10.66], [3.56, 2.06, 11.41], [-0.88, 2.57, 12.13], [1.78, 4.12, 12.13], [-0.9, 5.64, 12.13], [0.0, -0.0, 12.87], [4.44, 3.56, 13.6], [1.81, 2.06, 13.6], [4.43, 0.54, 13.6], [-0.0, 4.11, 14.24], [2.69, 4.61, 15.04], [1.78, 0.02, 15.04], [6.21, 1.53, 15.04], [3.56, 2.05, 16.08], [0.72, 5.6, 16.4], [-1.65, 3.99, 16.4], [0.93, 2.74, 16.4], [3.56, 6.16, 17.1], [5.93, 2.05, 29.56], [3.56, 6.16, 28.79], [1.18, 2.05, 28.03], [5.93, 2.05, 27.26], [3.56, 6.16, 26.49], [1.18, 2.05, 25.73], [5.93, 2.05, 24.96], [3.56, 6.16, 24.2], [1.18, 2.05, 23.43], [5.94, 2.07, 22.57], [3.56, 6.17, 21.87], [1.18, 2.04, 21.07], [5.91, 2.08, 20.22], [3.56, 6.16, 19.52], [1.2, 2.0, 18.76], [5.84, 1.98, 17.79], [2.37, 4.11, 29.56], [3.56, 2.05, 28.79], [4.75, 4.11, 28.03], [2.37, 4.11, 27.26], [3.56, 2.05, 26.49], [4.75, 4.11, 25.73], [2.37, 4.11, 24.96], [3.56, 2.05, 24.2], [4.75, 4.11, 23.43], [2.36, 4.1, 22.57], [3.56, 2.05, 21.8], [4.74, 4.12, 21.07], [2.36, 4.07, 20.22], [3.56, 2.05, 19.37], [4.7, 4.12, 18.76], [2.49, 4.06, 17.79], [-1.19, 6.16, 29.56], [-0.0, 4.11, 28.79], [1.18, 6.16, 28.03], [-1.19, 6.16, 27.26], [-0.0, 4.11, 26.49], [1.18, 6.16, 25.73], [-1.19, 6.16, 24.96], [-0.0, 4.11, 24.2], [1.18, 6.16, 23.43], [-1.18, 6.16, 22.57], [-0.0, 4.11, 21.73], [1.2, 6.16, 21.07], [-1.15, 6.17, 20.22], [-0.0, 4.11, 19.13], [1.22, 6.2, 18.76], [-1.2, 6.29, 17.79]], "largest_force_eV_per_A": 0.064}, "run_times": ["structure search with the learned potential PET-MAD and D3 (80 atoms): 213 s on 16 vCPUs (AMD EPYC).", "r²SCAN+rVV10 relaxation of a slab in our DFT code, 9 runs (32 to 80 atoms): 82 to 4,045 s each on 16 vCPUs (AMD EPYC, Intel Xeon).", "r²SCAN+rVV10 single point of a slab in our DFT code, 3 runs (80 atoms): 311 to 979 s each on 60 vCPUs (AMD EPYC, Intel Xeon).", "r²SCAN+rVV10 single point of a slab in our DFT code, 4 runs (32 to 48 atoms): 29 to 472 s each on 16 vCPUs (AMD EPYC, Intel Xeon)."]}